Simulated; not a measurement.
{"formula": "Hf2RuGa2", "space_group": "P4/mbm", "property": "Bader charges", "method": {"name": "r²SCAN, with Bader's analysis of the density", "program": "our DFT code", "known_error": "In our tests on over 100 crystals, our DFT code's and VASP's mean charges of an element differed by 0.01 e in the median, and by about 0.3 e at most, in perchlorates, where our DFT code's match a calculation with all the electrons."}, "notes": ["A Bader charge is not an oxidation state: in a salt it's usually smaller, and in an alloy it also counts how the atoms share the space.", "Our own script averages the atoms' charges, and gives any maximum of the density on a bond between two like atoms of a non-metal or metalloid to those atoms.", "Electrons between the atoms, as in an electride, count as an atom's unless the density has a maximum there.", "The values leave out spin–orbit coupling.", "The remaining notes are on the crystal's structure and ground state.", "The magnetic orders were compared without spin–orbit coupling, which is strong on Ru, and can change which is lowest."], "caution": "The crystal's structure or ground state is in some doubt; see the notes after the results.", "values": {"mean_charges_e": {"Hf": 1.52, "Ru": -1.06, "Ga": -1.0}, "mean_basin_volumes_Å3": {"Hf": 14.3, "Ru": 21.9, "Ga": 17.2}}, "structure": {"cell": {"a": 6.69, "c": 3.792}, "sites": [["Hf", "4g", 0.1735, 0.6735, 0], ["Ru", "2b", 0, 0, 0.5], ["Ga", "4h", 0.3692, 0.8692, 0.5]], "relaxed_in": "r²SCAN", "starting_structure": "a calculated one from the Alexandria database"}, "ground_state": {"method": "r²SCAN", "program": "our DFT code", "energy_above_hull_meV_per_atom": 45, "magnetic_order": "ferromagnetic", "kind_of_order_is_decided_in_this_method": false}, "notes_on_the_results": {"notes": ["The remaining notes are on the crystal's structure and ground state.", "The magnetic order is undecided, since the lowest states are too close to rank with confidence. DFT often gives a metal weak moments that the real one lacks, so this one's may not be real."]}, "run_times": {"this_property": ["Our DFT code, r²SCAN single point with Bader charges (10 atoms, 504 k-points, spin-polarised): 78 s on 4 vCPUs (AMD EPYC)."]}}